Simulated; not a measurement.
{"formula": "Mg2Pd4AuBi", "space_group": "R-3m", "property": "band gap", "method": {"name": "HSE06, without phonons or spin–orbit coupling, but for the values that name the coupling", "program": "dft", "known_error": "In our tests HSE06 closed several narrow gaps, of up to 0.3 eV, and an optical one of 0.75 eV. A zero can also be false where the real crystal has a lower symmetry."}, "values": {"band_gap_eV": 0.0, "band_gap_with_spin_orbit_eV": 0.0}, "structure": {"cell": {"a": 4.553, "c": 22.81}, "sites": [["Mg", "6c", 0, 0, 0.2584], ["Pd", "6c", 0, 0, 0.1217], ["Pd", "6c", 0, 0, 0.3761], ["Au", "3a", 0, 0, 0], ["Bi", "3b", 0, 0, 0.5]], "relaxed_in": "r²SCAN", "starting_structure": "a calculated one from the Alexandria database"}, "ground_state": {"method": "r²SCAN", "program": "dft", "energy_above_hull_meV_per_atom": 62, "band_gap_eV": 0.0, "band_gap_with_spin_orbit_eV": 0.0, "magnetic_order": "none"}, "notes_on_the_results": {"notes": ["When HSE06 is made self-consistent with spin–orbit coupling, there is still no gap."]}, "run_times": {"this_property": ["HSE06 single point with band energies (8 atoms, 108 k-points, bands at 5 k-points): 31 s on 16 vCPUs (AMD EPYC).", "r²SCAN+SOC single point with band energies (8 atoms, 242 k-points, with a search for the band edges over many further k-points): 13 s on 16 vCPUs (AMD EPYC).", "HSE06+SOC single point with band energies (8 atoms, 108 k-points, bands at 3 k-points): 3.8 min on 16 vCPUs (AMD EPYC).", "Together these used 72 vCPU-minutes."]}}